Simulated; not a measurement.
{"formula": "Ag2CdZn3Ga2S8", "space_group": "P1", "property": "band gap under pressure", "method": {"name": "r²SCAN, from cells of slightly less and more volume with the shape and atoms relaxed, at 0 K", "program": "dft", "known_error": "In our tests of r²SCAN on nine mostly stiff crystals without moments, the gap's dE/d ln V was on average 1.0 eV from the measured one and its dE/dP 7 meV per GPa, though a soft crystal's error per GPa can be many times that."}, "notes": ["The remaining notes are on the crystal's structure and ground state.", "r²SCAN puts Cu's and Ag's filled d levels too high, so such a compound's gap is typically 0.6 to 1.1 eV too narrow, and can close."], "structure": {"cell": {"a": 6.421, "b": 6.683, "c": 7.917, "alpha": 90.15, "beta": 90.03, "gamma": 89.86}, "sites": [["Ag", "1a", 0, 0, 0], ["Ag", "1a", 0.4882, 0.3203, 0.515], ["Cd", "1a", 0.9903, 0.4999, 0.2605], ["Zn", "1a", 0.4889, 0.8412, 0.2557], ["Zn", "1a", 0.4868, 0.833, 0.7584], ["Zn", "1a", 0.9888, 0.4995, 0.7581], ["Ga", "1a", 0.4896, 0.3445, 1.0032], ["Ga", "1a", 0.985, 0.9879, 0.5137], ["S", "1a", 0.3424, 0.9647, 0.5087], ["S", "1a", 0.3532, 0.5067, 0.775], ["S", "1a", 0.3851, 0.5047, 0.2431], ["S", "1a", 0.3915, 0.0129, 0.0058], ["S", "1a", 0.8438, 0.3524, 0.9934], ["S", "1a", 0.8523, 0.8547, 0.2726], ["S", "1a", 0.8528, 0.823, 0.7412], ["S", "1a", 0.8839, 0.3138, 0.5241]], "relaxed_in": "r²SCAN", "starting_structure": "a calculated one from the Materials Project"}, "values": {"gap_slope_with_pressure_meV_per_GPa": 51.0, "gap_slope_with_log_volume_eV": -3.59, "least_direct_gap_slope_with_log_volume_eV": -3.59, "hydrostatic_bulk_modulus_GPa": 70.4}, "ground_state": {"method": "r²SCAN", "program": "dft", "energy_above_hull_meV_per_atom": 8, "band_gap_eV": 2.0, "magnetic_order": "none"}, "notes_on_the_results": {"notes": ["With 2% less and more volume (steps of 0.02 in ln V), and the shape and atoms relaxed, the pressure changes by +1.47 and −1.34 GPa, which is a bulk modulus of 70.4 GPa. Each 1% of volume changes a by 0.29%, b by 0.36% and c by 0.34%, and the angles too.", "The r²SCAN gap changes by +72 meV when squeezed and by −71 meV when stretched, so dE/d ln V is −3.59 eV and dE/dP is 51.0 meV per GPa.", "The gap stays direct, so the least direct gap has nearly the same slope."]}, "run_times": {"this_property": ["r²SCAN relaxation in a fixed cell, 9 runs (16 atoms, 108 k-points): from 23 s (1 step) to 55 s (5 steps) on 16 vCPUs (AMD EPYC), summing to 5.6 min.", "r²SCAN single point with band energies, 3 runs (16 atoms, 36 k-points, bands at 67 k-points): 16 to 22 s each on 16 vCPUs (AMD EPYC), summing to 56 s.", "Together these used 1.7 vCPU-hours."]}}